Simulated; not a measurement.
{"formula": "K2AgSbS4", "space_group": "Pnn2", "property": "Mössbauer parameters", "of": {"nucleus": "121Sb"}, "method": {"name": "r²SCAN+rVV10", "program": "dft", "known_error": "In our tests its isomer shifts missed 16 measured ones by 0.5 mm/s on average, and its quadrupole couplings missed 83 measured ones of various elements, three of them Sb's, by 10% in the median."}, "notes": ["The parameters are for atoms at rest. Velocities are for the γ ray of 37.13 keV. The coupling is eQVzz, for the ground level's tabulated quadrupole moment Q of −543 mb (Stone, IAEA, INDC(NDS)-0833, 2021).", "The isomer shift is against InSb, from the density at the nucleus by a straight line that is fitted to the measured shifts of 16 sites. In our tests that line put InSb itself at +0.47 mm/s, and not at zero. How well it ranks similar crystals hasn't been tested.", "Spin–orbit coupling is left out, which can move the gradients at and beside Sb. In our tests it moved some heavy elements' by next to nothing, and Bi's in Bi₂Se₃ by over half.", "The remaining notes are on the crystal's structure and ground state.", "r²SCAN+rVV10 puts Cu's and Ag's filled d levels too high, so such a compound's gap is typically 0.6 to 1.1 eV too narrow, and can close."], "structure": {"cell": {"a": 10.212, "b": 10.494, "c": 7.852}, "sites": [["K", "2a", 0, 0, 0], ["K", "2b", 0, 0.5, 0.3376], ["K", "4c", 0.2548, 0.2291, 0.4994], ["Ag", "2a", 0, 0, 0.5125], ["Ag", "2b", 0, 0.5, 0.7968], ["Sb", "4c", 0.2281, 0.7742, 0.5001], ["S", "4c", 0.0449, 0.7974, 0.3196], ["S", "4c", 0.075, 0.2783, 0.8438], ["S", "4c", 0.2145, 0.9486, 0.6881], ["S", "4c", 0.2182, 0.577, 0.64]], "relaxed_in": "r²SCAN+rVV10", "starting_structure": "a measured one from the Crystallography Open Database"}, "values": {"sites": {"Sb": {"isomer_shift_mm_per_s": 2.36, "quadrupole_coupling_mm_per_s": -0.86, "Vzz_1e21_V_per_m2": 1.97, "asymmetry": 0.65, "Vzz_axis": "at 82° to its shortest bond (to S)"}}}, "ground_state": {"method": "r²SCAN+rVV10", "program": "dft", "energy_above_hull_meV_per_atom": 2, "magnetic_order": "none"}, "notes_on_the_results": {"notes": ["By Löwdin's projections, Sb's valence shell holds 1.35 s and 2.50 p electrons, of which the p orbital along the axis of Vzz holds 0.83 electrons, and the two across it 0.83 each on average. These counts move charge from anions to cations, so they compare only between sites with like neighbours, and to about 0.03 electron. In our tests an imbalance of under 0.2 electron followed the gradient poorly. In a few test crystals an s electron was worth about −19 mm/s of shift, and a p electron +1."]}, "run_times": {"this_property": ["r²SCAN+rVV10 single point with electric field gradients (32 atoms, 54 k-points): 35 s on 16 vCPUs (AMD EPYC).", "r²SCAN+rVV10 single point (32 atoms, 54 k-points): 39 s on 16 vCPUs (AMD EPYC).", "Together these used 20 vCPU-minutes."]}}